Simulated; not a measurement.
{"formula": "CaCl2·2H2O", "space_group": "Pbcn", "property": "Seebeck coefficient against doping and temperature", "of": {"carriers": "electrons"}, "method": {"name": "Boltzmann equation at a constant relaxation time, on HSE06's bands with spin–orbit coupling, as our own script fitted them to its levels and r²SCAN's", "program": "The DFT code and BoltzTraP2 26.3.1", "known_error": "In our only tests with gaps over 1 eV in r²SCAN, on three oxides and TiCoSb, whose gaps reach 2.2 eV, it fell short of all 14 measured coefficients, typically by a third. Our checks add no k-points between the lines that a note describes, so a value can occasionally be off by several times what they show, above all where many bands cross near an edge, as in a supercell."}, "notes": ["Each mass is that of one parabolic band with as many electrons and the same conductivity or Seebeck coefficient.", "The values without an axis are for grains of all orientations side by side.", "While one sign of carrier conducts, the coefficient depends on how the relaxation time changes with energy, and not on its length. The second set of values has scattering in proportion to the density of states, which in doped crystals missed measurements by more, nearly always falling short, and sometimes had the wrong sign.", "The highest power factor is sought among the dopings of 10¹⁷ to 10²¹ per cm³ that give the coefficient the carriers' own sign, and leave the Fermi level within 0.5 eV of the gap.", "Doping only moves the Fermi level in the static crystal's bands, which is crude at 10²¹ per cm³. Phonon drag and polarons are left out, and whether the crystal can be so doped or so heated isn't calculated.", "The remaining notes are on the crystal's structure and ground state.", "A real form can lie above another if it is made at high pressure or temperature. DFT can also misrank two forms, as r²SCAN puts rutile above anatase, and hcp Co above bcc.", "The gap in r²SCAN+rVV10 is typically 20 to 30% too narrow, by our tests."], "caution": "Some of these results are doubtful; see the notes after them.", "structure": {"cell": {"a": 5.85, "b": 7.326, "c": 11.83}, "sites": [["Ca", "4c", 0, 0.2389, 0.25], ["O", "8d", 0.2258, 0.2809, 0.611], ["H", "8d", 0.0795, 0.2172, 0.6123], ["H", "8d", 0.2695, 0.1508, 0.0405], ["Cl", "8d", 0.218, 0.0337, 0.8693]], "relaxed_in": "r²SCAN+rVV10", "starting_structure": "a measured one from the Crystallography Open Database"}, "values": {"net_doping_per_cm3": [1e+18, 1e+19, 1e+20, 1e+21], "seebeck_coefficient_microvolt_per_K": {"300 K": [-391, -201, -63, null], "600 K": [-481, -286, -115, null], "900 K": [-535, -338, -156, null]}, "seebeck_coefficient_with_scattering_by_density_of_states_microvolt_per_K": {"300 K": [-346, -161, -40, null], "600 K": [-434, -240, -79, null], "900 K": [-484, -289, -112, null]}, "seebeck_coefficient_by_axis_microvolt_per_K": {"a": {"300 K": [-391, -201, -63, null], "600 K": [-481, -286, -115, null], "900 K": [-535, -338, -156, null]}, "b": {"300 K": [-390, -200, -62, null], "600 K": [-480, -285, -114, null], "900 K": [-533, -336, -154, null]}, "c": {"300 K": [-391, -202, -63, null], "600 K": [-482, -287, -116, null], "900 K": [-536, -340, -158, null]}}, "conductivity_over_relaxation_time_1e18_per_ohm_m_s": {"300 K": [0.062, 0.61, 5.8, null], "600 K": [0.06, 0.6, 5.7, null], "900 K": [0.058, 0.58, 5.6, null]}, "conductivity_over_relaxation_time_by_axis_1e18_per_ohm_m_s": {"a": {"300 K": [0.063, 0.63, 6.0, null], "600 K": [0.062, 0.61, 5.9, null], "900 K": [0.06, 0.6, 5.8, null]}, "b": {"300 K": [0.056, 0.55, 5.2, null], "600 K": [0.054, 0.53, 5.1, null], "900 K": [0.052, 0.51, 4.9, null]}, "c": {"300 K": [0.066, 0.66, 6.3, null], "600 K": [0.064, 0.64, 6.2, null], "900 K": [0.063, 0.63, 6.1, null]}}, "fermi_level_above_the_conduction_band_bottom_eV": {"300 K": [-0.05, 0.02, 0.17, null], "600 K": [-0.16, -0.03, 0.15, null], "900 K": [-0.29, -0.11, 0.13, null]}, "conductivity_mass_in_electron_masses": {"300 K": [0.46, 0.46, 0.48, null], "600 K": [0.47, 0.47, 0.49, null], "900 K": [0.49, 0.49, 0.5, null]}, "seebeck_mass_in_electron_masses": {"300 K": [0.45, 0.45, 0.46, null], "600 K": [0.45, 0.46, 0.46, null], "900 K": [0.46, 0.46, 0.47, null]}, "highest_power_factor_over_relaxation_time_1e10_W_per_m_K2_s": {"300 K": 2.8, "600 K": 7.7, "900 K": 14}, "doping_at_that_power_factor_per_cm3": {"300 K": 3e+19, "600 K": 7e+19, "900 K": 1e+20}, "seebeck_coefficient_at_that_power_factor_microvolt_per_K": {"300 K": -130, "600 K": -137, "900 K": -136}, "gap_of_these_bands_eV": 6.87}, "ground_state": {"method": "r²SCAN+rVV10", "program": "dft", "energy_above_hull_meV_per_atom": 18, "magnetic_order": "none"}, "notes_on_the_results": {"notes": ["The bands are r²SCAN's, corrected by a fit to HSE06's own levels at 35 k-points. Near the edges the fit misses a point that is left out of it by about 3 meV, on average.", "The bands have a gap of 6.87 eV, against a gap of 6.08 eV in r²SCAN with spin–orbit coupling.", "Within 0.3 eV of their bottom, the conduction bands have minima at Γ (one valley).", "The sums count the calculated bands' states within 1.2 eV of the band edges, with BoltzTraP2's limit on the Fermi function's argument (fd._FD_XMAX) set to 60. For the second set, our script finds the mean squared velocity at each energy in bins of 0.005 meV, on up to eight randomly shifted k-meshes.", "BoltzTraP2 interpolated the bands from 432 k-points that symmetry leaves distinct, and misses further points near the edges by about 1 meV. The crystal's lattice planes lie up to 11.8 Å apart, so each k-point near a band edge was put on a line of 16 across the zone, at right angles to those planes. As a check, the sums were repeated with lines of half as many, and with a Fourier series that is smoother from one line to the next, each time with other random shifts. That changes the given tables of Seebeck coefficients and conductivities by 2% or less, with a coefficient's size taken as at least 86 μV/K and at most 500.", "A null Seebeck coefficient at one doping is where the Fermi level would lie over 0.5 eV beyond the gap, which wasn't calculated.", "The remaining notes are on the crystal's structure and ground state.", "The crystal lies 18 meV per atom above another structure of this formula, one built by analogy with a form of SrO₂H₄Cl₂, in space group C2/c."]}, "run_times": {"this_property": ["r²SCAN single point (36 atoms, 16 k-points): 17 s on 4 vCPUs (AMD EPYC).", "r²SCAN single point (36 atoms, 80 k-points): 10 s on 16 vCPUs (AMD EPYC).", "r²SCAN single point with band energies, 2 runs (36 atoms, 16 k-points): 9 s (bands at 12 k-points) and 13 s (bands at 59 k-points) on 16 vCPUs (AMD EPYC).", "r²SCAN+SOC single point with band energies, 4 runs (36 atoms, 16 k-points): from 18 s (bands at 5 k-points) to 4.9 min (bands at 86 k-points) on 16 vCPUs, summing to 6.1 min.", "Gaussian-process model of a hybrid's correction to the bands, 3 runs: 1 to 2 s each on 4 vCPUs (AMD EPYC), summing to 4 s.", "HSE06+SOC single point with band energies, 3 runs (36 atoms, 8 k-points, light settings): from 68 s (bands at 9 k-points) to 2.9 min (bands at 12 k-points) on 32 vCPUs, summing to 6.5 min.", "r²SCAN+SOC single point with band energies, 4 runs (36 atoms, 16 k-points): from 73 s to 15 min (both of those: bands at 84 k-points) on 16 vCPUs (Intel Xeon), summing to 31 min.", "BoltzTraP2, band interpolation and Boltzmann transport, 3 runs (36 atoms, 25 bands): from 21 s (432 irreducible k-points) to 34 s (234 irreducible k-points) on 4 vCPUs (AMD EPYC), summing to 86 s.", "BoltzTraP2, band interpolation and search for valleys (36 atoms, 25 bands, 103 irreducible k-points): 3 s on 4 vCPUs (AMD EPYC).", "Together these used 14 vCPU-hours."]}}